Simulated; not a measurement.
{"film": "amorphous In–Ga–Zn oxide (In:Ga:Zn = 2:3:1)", "defect": "one added H", "method": "Plane-wave PAW DFT in VASP 6.6.1, with the potentials In_d, Ga_d_GW, Zn, O and H, at 450 eV, in a periodic amorphous cell of about 72 metal atoms, made self-consistent at the one k-point (¼, ¼, ¼). Each run begins with a rough one in PBEsol, which in a charged cell gives a BRMIX warning, as it starts from neutral atoms. Every run is a single point at a structure that r²SCAN relaxed in our DFT code, in a cell that a learned potential had quenched. A defect's structure is a minimum from a search about one site. It needn't be the lowest there, nor its charge the stable one. The cell has one defect for about 100 O, and a uniform background cancels any charge. Its O are matched to the perfect film's by the least movement, which also names any vacant site, and a distance from the defect is from the nearest of that site and its H. r²SCAN and LAK are meta-GGAs, and HSE06 is a screened hybrid. A quadrupole coupling, as NMR sees it, is C_Q = eQV_zz/h, where V_zz is the largest principal value in size of the electric field gradient at the nucleus, with the atoms at rest and no spin. η is that tensor's asymmetry, from 0 to 1, and near 1 the sign of C_Q means little. Q is 2.85783 for ²H, −25.58 for ¹⁷O, 772 for ¹¹⁵In, 107 for ⁷¹Ga and 122 for ⁶⁷Zn, in mb (Pyykkö, Mol. Phys. 116, 1328, 2018), the last good to 8%. The cores are frozen, so their polarisation is left out. The atoms described are any H, any hydroxyl's O, the nearest metal to any H on metal and, where electrons are trapped, the nearby metal or pair of metals whose spheres gain most s electrons in r²SCAN. Beside an H, those must also match the metals that hold the electrons in our DFT code. If that leaves no O or no metal, the most changed one is added, which is that within 4 Å whose 1s level the defect moves most, up or down. In, Ga and Zn count as bonded to O within 2.65, 2.35 and 2.5 Å, and to H within 2.45, 2.2 and 2.25, and H to O within 1.3.", "film's_making": "The film is modelled by 8 cubic, periodic and stoichiometric cells of 174 atoms, with no surface and no hydrogen of their own. A learned potential cooled each from a melt, at 10 K/ps from 1,900 to 700 K, at no pressure. r²SCAN relaxed the cells to zero pressure, though a cube keeps a shear stress of about 1 GPa, and aged them: it put a vacancy (neutral, and +2) or a proton at each O, or a hydride beside each metal atom, relaxed, undid that and relaxed again, and kept any form that was over 0.04 eV lower with no O–O or metal–metal bond. A wider search can still find lower ones. A sputtered or ALD film isn't made so, and its structure may differ.", "known_errors": "Against PySCF's r²SCAN with all electrons in 11 small molecules, the gradients at In, Ga and Zn were on average 10 to 12% too small with the usual potentials, and 2 to 4% with semicore ones, which free the next s and p shells. With either they were about 4% too small at O, and 3% too large at H. In four cells of amorphous InGaZnO₄, semicore potentials raised In's by 10%, Ga's by 9% and Zn's by 4%. No value here is corrected for that. In five defects' cells with the usual potentials, a cutoff of 600 eV or four k-points moved an element's in r²SCAN by under 1% on average. No larger cell was tried, and no second code has repeated a film.", "lab_check": "Against seven measured couplings of Zn, Ga and O in crystalline oxides and hydroxides, r²SCAN's median miss was 20%, which misses our bar of 15%, LAK's 20% and HSE06's 18%. r²SCAN's were 20 to 26% too small at three Ga, 43% at the one Zn, and up to 17% too large at three O. With semicore potentials, which we tried afterwards, its median miss was 18%. We found none at In or H, or in a film.", "series": "Quadrupole couplings: added H atoms in amorphous In–Ga–Zn oxide (In:Ga:Zn = 2:3:1)", "cell": {"name": "cell 8, site 117", "atoms_with_no_defect": "In24 Ga36 Zn12 O102", "side_Å": 12.92, "film's_density_g/cm³": 5.81}, "charge": "+1", "hydrogen_is": "a hydroxyl", "atoms_within_4_Å_of_the_defect_or_described_below,_by_their_numbers_in_this_cell,_xyz_in_Å": "H 174: 0.00 0.00 0.00; O 116: -0.38 0.67 0.62; O 138: 0.26 -0.79 -1.45; O 115: 1.85 1.49 -0.48; Ga 30: -1.55 -0.64 -1.77; Ga 57: 0.46 2.36 0.68; Ga 40: 1.90 0.09 -1.71; In 6: -1.18 0.15 2.49; O 113: -0.99 -1.93 1.74; Zn 69: -2.13 1.88 -0.16; O 118: -2.01 1.11 -1.88; O 120: -2.37 -1.79 -0.52; O 72: -3.01 0.84 1.35; O 117: -0.58 2.39 2.51; O 162: -0.81 3.42 -0.18; Zn 60: 0.77 -2.61 -2.24; Ga 54: -1.29 -3.26 0.45; O 163: 0.62 -0.69 3.43; O 164: 2.80 -1.48 -1.95; O 91: 3.51 -0.78 1.13; Ga 43: 0.29 -2.68 2.85; In 7: 2.62 -0.55 2.93", "nuclei": [{"nucleus": "²H of atom 174", "is": "a hydroxyl's H", "neighbours_(and_how_many_O_each_metal_has)": "nearest O at 0.990 and 1.67 Å; its O has Ga at 1.89 Å (5 O), In at 2.10 Å (6 O), Zn at 2.27 Å (5 O)", "C_Q_MHz": {"r²SCAN": 0.21, "LAK": 0.208, "HSE06": 0.211}, "η": {"r²SCAN": 0.04, "LAK": 0.05, "HSE06": 0.04}}, {"nucleus": "¹⁷O of atom 116", "is": "a hydroxyl's O", "neighbours_(and_how_many_O_each_metal_has)": "Ga at 1.89 Å (5 O), In at 2.10 Å (6 O), Zn at 2.27 Å (5 O); H at 0.990 Å", "from_the_defect_Å": 0.99, "in_the_perfect_film": "Ga at 1.88 Å (5 O), Ga at 1.89 Å (4 O), In at 2.09 Å (6 O), Zn at 2.27 Å (5 O)", "moved_from_there_Å": 0.18, "in_the_perfect_film_in_r²SCAN": {"C_Q_MHz": 4.19, "η": 0.68}, "C_Q_MHz": {"r²SCAN": -4.97, "LAK": -5.16, "HSE06": -5.04}, "η": {"r²SCAN": 0.63, "LAK": 0.54, "HSE06": 0.67}}, {"nucleus": "⁷¹Ga of atom 40", "is": "the most changed metal within 4 Å", "neighbours": "O at 1.82, 1.86, 1.88 and 1.91 Å; nearest metal Zn at 2.98 Å", "from_the_defect_Å": 2.56, "in_the_perfect_film": "O at 1.81, 1.83, 1.85 and 1.92 Å; nearest metal Ga at 3.14 Å", "moved_from_there_Å": 0.14, "in_the_perfect_film_in_r²SCAN": {"C_Q_MHz": 33.6, "η": 0.44}, "C_Q_MHz": {"r²SCAN": 34.9, "LAK": 34.9, "HSE06": 36.0}, "η": {"r²SCAN": 0.5, "LAK": 0.5, "HSE06": 0.51}}], "other_atoms_within_4_Å": {"columns": "the atom (and its neighbours), its distance from the defect in Å, C_Q in MHz in the perfect film in r²SCAN, the same here in r²SCAN, LAK and HSE06, and η here in r²SCAN", "rows": ["O 138 (Ga2Zn) 1.67 4.92 -4.73 -4.48 -4.92 0.41", "O 115 (InGa2) 2.42 4.91 4.86 4.56 5.04 0.48", "Ga 30 (4 O) 2.44 16.5 21.9 22.0 22.6 0.16", "Ga 57 (5 O) 2.50 22.2 21.1 21.3 21.7 0.81", "In 6 (6 O) 2.76 -276 -243 -240 -254 0.65", "O 113 (InGa2) 2.78 4.53 4.65 4.28 4.92 0.57", "Zn 69 (5 O) 2.85 -9.5 12.3 12.5 12.9 0.97", "O 118 (GaZn2) 2.96 3.67 4.06 3.82 4.19 0.46", "O 120 (InGa2Zn) 3.02 3.16 3.22 3.10 3.29 0.42", "O 72 (In3Zn) 3.40 -2.43 -1.86 -1.77 1.98 0.94", "O 117 (In2Ga2) 3.51 2.38 2.11 2.01 2.22 0.59", "O 162 (In2GaZn) 3.51 5.56 5.55 5.32 5.71 0.29", "Zn 60 (5 O, was 4 O) 3.53 19.2 10.6 10.9 10.8 0.13", "Ga 54 (5 O) 3.54 13.9 16.3 16.6 17.0 0.95", "O 163 (In2GaZn) 3.56 -1.72 -2.03 -1.80 -2.26 0.53", "O 164 (In2GaZn, was In2Ga) 3.72 5.29 3.86 3.68 3.99 0.71", "O 91 (In3) 3.77 4.44 4.43 4.04 4.71 0.84", "Ga 43 (5 O) 3.92 -25.7 -23.0 -23.1 -23.9 0.50", "In 7 (5 O) 3.97 -288 -271 -267 -286 0.68"]}, "run_times": ["r²SCAN ground state, with core levels and field gradients, in VASP, 2 runs (174 to 175 atoms): 685 to 928 s each on 16 vCPUs (AMD EPYC, Intel Xeon).", "LAK ground state, with core levels and field gradients, in VASP (175 atoms): 897 s on 16 vCPUs (Intel Xeon).", "HSE06 ground state, with core levels and field gradients, in VASP (175 atoms): 4,723 s on 16 vCPUs (AMD EPYC)."]}